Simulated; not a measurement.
{"formula": "Ba2PoF2", "space_group": "I4/mmm", "property": "orbital make-up of the electronic states", "method": {"name": "r²SCAN+rVV10, with Löwdin's projections of the states", "program": "our DFT code", "known_error": "In our tests on 61 crystals, our DFT code and VASP agreed within 0.05 eV on a centre and 1 point on a share nine times in ten, but another choice of orbitals often changes a share by 10 to 60% of itself, and typically moves a centre by 0.1 eV, or by 0.3 for an early metal's d and 0.7 for a metal's p."}, "notes": ["Our DFT code projects the states on free atoms' orbitals, made orthogonal by Löwdin's method, and our own script averages over energy, so counts and shares are approximate.", "A shell's centre is the mean energy of the middle 80% of its filled states, over all its element's atoms, and its marks are the means around their 10% and 90% points. Its count includes its share of the bonds, so a formally empty shell has one too.", "What a shell has below the lowest energy that is counted, as in the 2s bands of N, O and F, is left out, so its count can be short.", "Energies are from the valence-band top, and states are counted down to −12 eV, or −17 for Ba 5p. A shell may have gaps between its marks, so its centre is a mean and needn't be a level. Weight in a distant band can pull a mark far out, and the centre too.", "The shares of the highest filled and the lowest empty state are means over any states that are degenerate with them. Those within 0.3 eV can differ, since a flatter band nearby can outweigh that state.", "The rest of the states lies in shells that aren't named, such as most elements' outer s, or in no orbital, as between the atoms. Most metals' empty p shells aren't projected on, so their neighbours' counts and shares take in part of that weight.", "The empty d shell of Ba is projected on for the shares, and not for the counts.", "The d shell of Ba is wide enough to take in part of the neighbours' states, so its weight in the filled states can be too high.", "These states are calculated without spin–orbit coupling, which would split Ba 5p and Po 6p.", "The remaining notes are on the crystal's structure and ground state.", "Nearly all the compounds of Po from which the hull is built are copies of like elements' compounds, so a missing competing phase is likelier than usual.", "Without spin–orbit coupling, the gap in r²SCAN+rVV10 of a compound of Pb, Bi or Po can be far wider than the real one, as it is in PbTe and Bi₂Te₃.", "With spin–orbit coupling a gap in r²SCAN+rVV10 is usually too narrow, so it needn't be nearer the real one than the gap without."], "structure": {"cell": {"a": 4.429, "c": 13.908}, "sites": [["Ba", "4e", 0, 0, 0.3539], ["Po", "2a", 0, 0, 0], ["F", "4d", 0, 0.5, 0.25]], "relaxed_in": "r²SCAN+rVV10", "starting_structure": "a guess, made by putting other elements into another crystal's structure, with its cell estimated from like compounds, by learned potentials and a fit to DFT's volumes"}, "values": {"filled_shells": {"Ba 5p": {"electrons_per_atom": 6.0, "centre_eV": -12.85, "lower_mark_eV": -13.2, "upper_mark_eV": -12.0}, "Po 6p": {"electrons_per_atom": 5.3, "centre_eV": -1.08, "lower_mark_eV": -1.8, "upper_mark_eV": -0.2}, "F 2p": {"electrons_per_atom": 5.7, "centre_eV": -5.41, "lower_mark_eV": -5.7, "upper_mark_eV": -5.1}}, "shares_within_0.3_eV_of_the_valence_band_top_percent": {"Po 6p": 82, "Ba 5d": 15, "F 2p": 1, "the rest": 3}, "shares_within_0.3_eV_of_the_conduction_band_bottom_percent": {"Ba 5d": 85, "F 2p": 6, "Po 6p": 1, "the rest": 8}, "shares_of_the_highest_filled_state_percent": {"Po 6p": 82, "Ba 5d": 15, "F 2p": 1, "the rest": 1}, "shares_of_the_lowest_empty_state_percent": {"Ba 5d": 84, "F 2p": 6, "the rest": 10}}, "ground_state": {"method": "r²SCAN+rVV10", "program": "our DFT code", "energy_above_hull_meV_per_atom": 0, "magnetic_order": "none"}, "notes_on_the_results": {"notes": ["The highest energy at which Ba 5p holds most of the states is −12.57 eV, and the next band begins 1.15 eV above that."]}, "run_times": {"this_property": ["Our DFT code, r²SCAN+rVV10 single point with density of states, 2 runs (5 atoms, 6×6×6 k-mesh, 13×13×13 k-mesh for the density of states): 5 to 9 s each on 16 vCPUs.", "Of these, the runs added for the analysis of the shells (methods run: r²SCAN+rVV10) used 80 vCPU-seconds.", "Of these, the runs added for the analysis of the band edges (methods run: r²SCAN+rVV10) used 2.4 vCPU-minutes.", "A calculation may also rest on runs that weren't added for it."]}}